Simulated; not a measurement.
{"formula": "Ti2Sn3O10", "space_group": "Cmm2", "property": "Pockels effect", "method": {"name": "r²SCAN perturbation theory for χ⁽²⁾, the Raman tensors, the Born charges and the vibrations at Γ, in a clamped cell at 0 K and at low optical frequency", "program": "The DFT code, with our own scripts for combining those by Veithen, Gonze and Ghosez's formula", "known_error": "In our tests on ten bulk crystals with gaps over 1.5 eV in r²SCAN, a main entry was typically 16% from the measured one and 0.6 to 1.3 times it, but three or four times off against films of AlN and GaN, and other entries were rougher."}, "notes": ["r is in Voigt's notation, with x, y and z along a, b and c. Symmetry gives the entries that aren't listed, and all change sign in the inverted crystal.", "Each largest value is over all polarisations of the light and directions of the field. The field's sense, which isn't given, is the one that makes r positive, and its parts' signs follow that.", "A field E changes the refractive index n by −n³rE/2.", "Where a cation has a lone pair, as Pb, Bi and Sn can, r²SCAN can greatly overstate the polar distortion, as it did in PbTiO₃ and Sn₂P₂S₆.", "The values leave out spin–orbit coupling.", "The remaining notes are on the crystal's structure and ground state.", "The gap in r²SCAN is typically 20 to 30% too narrow, by our tests."], "structure": {"cell": {"a": 6.634, "b": 6.643, "c": 15.552}, "sites": [["Ti", "2a", 0, 0, 0], ["Ti", "2a", 0, 0, 0.1942], ["Ti", "2a", 0, 0, 0.5923], ["Ti", "2b", 0, 0.5, 0.4989], ["Sn", "2a", 0, 0, 0.3975], ["Sn", "2a", 0, 0, 0.7962], ["Sn", "2b", 0, 0.5, 0.0977], ["Sn", "2b", 0, 0.5, 0.2973], ["Sn", "2b", 0, 0.5, 0.692], ["Sn", "2b", 0, 0.5, 0.8984], ["O", "4d", 0.297, 0, 0.1965], ["O", "4d", 0.2971, 0, 0.9987], ["O", "4d", 0.3008, 0, 0.5899], ["O", "4d", 0.3058, 0, 0.7954], ["O", "4d", 0.3085, 0, 0.4012], ["O", "4e", 0, 0.1869, 0.0973], ["O", "4e", 0, 0.1912, 0.2928], ["O", "4e", 0, 0.191, 0.6906], ["O", "4e", 0, 0.1909, 0.9018], ["O", "4e", 0, 0.1989, 0.5008]], "relaxed_in": "r²SCAN", "starting_structure": "a calculated one from the Materials Project"}, "values": {"largest_r_pm_per_V": 4.93, "largest_n3r_pm_per_V": 56.2, "largest_n3r_over_the_permittivity_along_the_field_pm_per_V": 0.6, "of_the_largest_r": {"light_polarised": "at θ = 45° from z and φ = 90° from x", "field": "at θ = 83° from z and φ = −90° from x", "electrons_part_pm_per_V": -0.03, "ions_part_pm_per_V": 4.96, "clamped_permittivity_along_the_field": 180.0, "vibrations_that_give_most": [{"frequency_cm-1": 35, "part_pm_per_V": 4.29, "kinetic_energy": "76% on Ti and 20% on Sn"}, {"frequency_cm-1": 174, "part_pm_per_V": 0.82, "kinetic_energy": "39% on O, 39% on Sn and 22% on Ti"}]}, "of_the_largest_n3r_over_the_permittivity": {"light_polarised": "at θ = 48° from z and φ = 90° from x", "field": "at θ = 16° from z and φ = −90° from x", "refractive_index": 2.239, "r_pm_per_V": 1.99, "electrons_part_pm_per_V": 0.01, "ions_part_pm_per_V": 1.98, "clamped_permittivity_along_the_field": 37.0, "vibrations_that_give_most": [{"frequency_cm-1": 35, "part_pm_per_V": 1.19, "kinetic_energy": "76% on Ti and 20% on Sn"}, {"frequency_cm-1": 349, "part_pm_per_V": 0.33, "kinetic_energy": "58% on Ti, 24% on O and 18% on Sn"}]}, "r_pm_per_V": {"r42": 4.89, "r51": -1.04, "r23": -0.98, "r13": 0.34, "r33": -0.3}, "electrons_parts_pm_per_V": {"r42": -0.03, "r51": 0.0, "r23": -0.03, "r13": 0.0, "r33": 0.0}, "ions_parts_pm_per_V": {"r42": 4.92, "r51": -1.04, "r23": -0.94, "r13": 0.34, "r33": -0.31}, "refractive_indices_for_light_polarised": {"along a": 2.227, "along b": 2.17, "along c": 2.331}}, "ground_state": {"method": "r²SCAN", "program": "dft", "energy_above_hull_meV_per_atom": 32, "magnetic_order": "none"}, "notes_on_the_results": {"notes": ["The electrons' response keeps r²SCAN's own gap, which is about 2.3 eV on its k-mesh, though a mesh can miss the band edges. The cell is clamped, as above its acoustic resonances, so the part that a piezoelectric strain adds is left out.", "An assumed error of 0.06 eV/Å² in the force constants could change the largest r by about 1.17 pm/V.", "The product n³r is largest for about the same light and field as r.", "An assumed error of 0.06 eV/Å² in the force constants could change the r in the largest n³r over the permittivity by about 0.33 pm/V."]}, "run_times": {"this_property": ["r²SCAN DFPT Raman tensors and χ⁽²⁾ with their ground state (30 atoms, 50 k-points, further k-points of its own for the field's response): 9.8 min on 16 vCPUs (Intel Xeon 6975P-C).", "r²SCAN DFPT Γ-point phonons, permittivity and Born charges with their ground state (30 atoms, 50 k-points, further k-points of its own for the field's response): 2.7 min on 16 vCPUs (AMD EPYC).", "r²SCAN DFPT Γ-point phonons with their ground state (30 atoms, 196 k-points): 5.3 min on 16 vCPUs (AMD EPYC).", "Together these used 4.8 vCPU-hours."]}}